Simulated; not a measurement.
{"formula": "K4Au2SbP", "space_group": "Amm2", "property": "electric field gradients and quadrupole couplings", "method": {"name": "r²SCAN+rVV10", "program": "dft", "known_error": "These runs use's own PAW data, which differ from the ground state's."}, "notes": ["The gradients are for atoms at rest. Vzz is the tensor's principal value of largest size. A coupling is the size of eQVzz/h, for the isotope's tabulated quadrupole moment Q (Stone, IAEA, INDC(NDS)-0833, 2021). A site's number counts its element's sites in the structure's order.", "Spin–orbit coupling is left out, which can move the gradients at and beside Au and Sb. In our tests it moved some heavy elements' by next to nothing, and Bi's in Bi₂Se₃ by over half.", "The remaining notes are on the crystal's structure and ground state.", "Without spin–orbit coupling, a narrow gap in r²SCAN+rVV10 of a compound of Sb, Te, Hg or Tl can be too wide as well as too narrow."], "caution": "Some of these results are doubtful; see the notes after them.", "structure": {"cell": {"a": 6.347, "b": 10.052, "c": 7.595}, "sites": [["K", "4d", 0, 0.1654, 0], ["K", "4e", 0.5, 0.1764, 0.3121], ["Au", "4c", 0.2657, 0, 0.6799], ["Sb", "2a", 0, 0, 0.4089], ["P", "2b", 0.5, 0, 0.9266]], "relaxed_in": "r²SCAN+rVV10", "starting_structure": "a calculated one from the Open Quantum Materials Database"}, "values": {"sites": {"K1": {"Vzz_1e21_V_per_m2": 0.83, "asymmetry": 0.86, "isotope": "39K", "quadrupole_coupling_size_MHz": 1.22, "highest_NQR_line_MHz": 0.678}, "K2": {"Vzz_1e21_V_per_m2": -1.21, "asymmetry": 0.24, "isotope": "39K", "quadrupole_coupling_size_MHz": 1.77, "highest_NQR_line_MHz": 0.891}, "Au": {"Vzz_1e21_V_per_m2": -52.6, "asymmetry": 0.07, "Vzz_axis": "along its bonds to P and Sb", "isotope": "197Au", "quadrupole_coupling_size_MHz": 696, "highest_NQR_line_MHz": 348}, "Sb": {"Vzz_1e21_V_per_m2": -14.0, "asymmetry": 0.14, "isotope": "121Sb", "quadrupole_coupling_size_MHz": 183, "highest_NQR_line_MHz": 54.8}, "P": {"Vzz_1e21_V_per_m2": -3.59, "asymmetry": 0.17}}}, "ground_state": {"method": "r²SCAN+rVV10", "program": "dft", "energy_above_hull_meV_per_atom": 7, "magnetic_order": "none"}, "notes_on_the_results": {"notes": ["Among the atoms of Au, Vzz lies along 2 different directions.", "By Löwdin's projections in the DFT code, Au's d orbitals hold 9.76 electrons, and dxy + dx²−y² − (dxz + dyz)/2 − dz² is +0.17, with z along the axis of Vzz. These counts move charge from anions to cations, so they compare only between sites with like neighbours, and to about 0.03 electron. A positive imbalance makes Vzz more positive, but uneven p orbitals, which aren't counted, often outweigh it.", "The gradient at Au is less sure than the known error says. Those of linear gold(I) were 11 to 38% too small, and those of square-planar gold(III) up to 1.9 mm/s off, most of all where the measured one is near zero.", "Where the asymmetry is near 1, Vzz's sign and axis say little."]}, "run_times": {"this_property": ["r²SCAN+rVV10 single point with electric field gradients (8 atoms, 150 k-points): 37 s on 4 vCPUs (Intel Xeon).", "r²SCAN+rVV10 single point (8 atoms, 150 k-points): 35 s on 4 vCPUs (Intel Xeon).", "Together these used 4.8 vCPU-minutes."]}}